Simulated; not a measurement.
{"formula": "Ba2RuCuN", "space_group": "P4/mmm", "property": "orbital make-up of the electronic states", "method": {"name": "r²SCAN+rVV10, with Löwdin's projections of the states", "program": "our DFT code", "known_error": "In our tests on 61 crystals, our DFT code and VASP agreed within 0.05 eV on a centre and 1 point on a share nine times in ten, but another choice of orbitals often changes a share by 10 to 60% of itself, and typically moves a centre by 0.1 eV, or by 0.3 for an early metal's d and 0.7 for a metal's p."}, "notes": ["Our DFT code projects the states on free atoms' orbitals, made orthogonal by Löwdin's method, and our own script averages over energy, so counts and shares are approximate.", "A shell's centre is the mean energy of the middle 80% of its filled states, over all its element's atoms, and its marks are the means around their 10% and 90% points. Its count includes its share of the bonds, so a formally empty shell has one too.", "What a shell has below the lowest energy that is counted, as in the 2s bands of N, O and F, is left out, so its count can be short.", "Energies are from the Fermi level, and states are counted down to −12 eV, or −17 for Ba 5p. A shell may have gaps between its marks, so its centre is a mean and needn't be a level. Weight in a distant band can pull a mark far out, and the centre too.", "Densities of states are of both spins, and are converged to about 5%, except beside narrow peaks and in dips. Those at the Fermi level are averaged over about 0.1 eV, so beside a steep edge they take in its tail.", "The rest of the states lies in shells that aren't named, such as most elements' outer s, or in no orbital, as between the atoms. Most metals' empty p shells aren't projected on, so their neighbours' counts and shares take in part of that weight.", "The empty d shell of Ba is projected on for the shares, and not for the counts.", "The d shell of Ba is wide enough to take in part of the neighbours' states, so its weight at the Fermi level can be too high.", "These states are calculated without spin–orbit coupling, which would split Ba 5p."], "structure": {"cell": {"a": 5.673, "c": 3.773}, "sites": [["Ba", "2e", 0, 0.5, 0.5], ["Ru", "1a", 0, 0, 0], ["Cu", "1c", 0.5, 0.5, 0], ["N", "1b", 0, 0, 0.5]], "relaxed_in": "r²SCAN+rVV10", "starting_structure": "a calculated one from the Alexandria database"}, "values": {"filled_shells": {"Ba 5p": {"electrons_per_atom": 6.0, "centre_eV": -13.42, "lower_mark_eV": -14.0, "upper_mark_eV": -12.7}, "Ru 4d": {"electrons_per_atom": 7.2, "centre_eV": -1.75, "lower_mark_eV": -4.8, "upper_mark_eV": -0.7}, "Cu 3d": {"electrons_per_atom": 9.9, "centre_eV": -2.47, "lower_mark_eV": -2.6, "upper_mark_eV": -2.3}, "N 2p": {"electrons_per_atom": 4.1, "centre_eV": -3.95, "lower_mark_eV": -6.0, "upper_mark_eV": -1.8}}, "states_at_the_fermi_level_per_eV_per_atom": 0.4, "mean_states_per_eV_per_atom_in_ranges_from_the_fermi_level": {"−1.5 to 0 eV": 0.94, "−0.3 to 0 eV": 0.35, "0 to 0.3 eV": 0.44, "0 to 1.5 eV": 0.49}, "shares_at_the_fermi_level_percent": {"Ba 5d": 46, "Ru 4d": 29, "N 2p": 10, "Cu 3d": 1, "the rest": 14}, "states_at_the_fermi_level_per_eV_per_atom_of_its_element": {"Ba 5d": 0.46, "Ru 4d": 0.58, "Cu 3d": 0.03, "N 2p": 0.21}}, "ground_state": {"method": "r²SCAN+rVV10", "program": "our DFT code", "energy_above_hull_meV_per_atom": 133, "magnetic_order": "none"}, "notes_on_the_results": {"notes": ["Within 1.5 eV of the Fermi level the density of states, per eV and atom and averaged over about 0.1 eV, is highest (1.94) at −1.25 eV. It stays above half of that from −1.53 to −0.83 eV, which reaches beyond those 1.5 eV. Within 1.5 eV of the Fermi level it is lowest (0.32) at −0.30 eV."]}, "run_times": {"this_property": ["Our DFT code, r²SCAN+rVV10 single point with density of states, 2 runs (5 atoms, 360 k-points, 2,448-point k-mesh for the density of states): 25 to 40 s each on 4 vCPUs (AMD EPYC).", "Of these, the runs added for the analysis of the shells (methods run: r²SCAN+rVV10) used 1.7 vCPU-minutes.", "Of these, the runs added for the analysis of the Fermi level (methods run: r²SCAN+rVV10) used 2.7 vCPU-minutes.", "A calculation may also rest on runs that weren't added for it."]}}